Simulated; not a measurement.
{"material": "amorphous Hf₀.₆In₀.₄O₁.₈ on GaN", "family": "amorphous insulators on GaN and silicon carbide", "design": {"channel": "GaN", "host": "Hf", "guest": "In", "share": 0.4, "nitrogen": 0}, "what": "one cell of amorphous Hf₀.₆In₀.₄O₁.₈", "formula": "Hf24In16O72", "method": "Quenched from the melt with the learned potential PET-MAD, which also gave the vibrations, and relaxed with its cell in r²SCAN (our DFT code). The gap with vibrations is from one snapshot, so its difference from the gap at rest is noisy. A gap is at Γ. It passes over one filled level for every 20 anions, and up to as many empty ones that are spread over fewer than ten atoms. The optical permittivity is from r²SCAN in VASP.", "check_against_measurements": {"summary": "Barriers for holes were compared with 18 photoemission values from three groups, mostly of simple oxides on GaN. A change of insulator within one group's values was 0.63 eV off, against 1.03 eV for predicting no change, but among the metal oxides alone it was hardly better than predicting no change. Barriers for electrons failed the same check (1.6 eV off, no better than no change), and oxynitrides, the interface's own dipole and the other properties are unchecked.", "properties": {"barrier for holes": {"bar": "missed, with an error in a change of 0.63 eV, where 0.5 was allowed and predicting no change gives 1.03", "least_change_taken_as_resolved": "0.65 eV"}}, "failed": {"barrier for electrons": "an error in a change of 1.63 eV, against a bar of 0.50 and 1.60 for predicting no change"}}, "known_limit": "Against 12 measured cases on GaN and SiC, ten of this method's conduction edges were within about 0.8 eV, as often high as low. MgO's was about 3 eV too low, and that of an oxide of Al and Ti 1.5 eV too high. So a change in the barrier for electrons between insulators was no better than predicting none.", "caveats": ["By our own rule, a cell is partly crystallised if its cations' strongest Bragg peak is over half a perfect crystal's. Glassy ones have 0.15 to 0.4 of it, and some lie between.", "The hybrid's gaps of these glasses can miss those of real films by about 2 eV either way. Silica's is 9.9 eV against a measured 8.9 (Afanas'ev and Stesmans, 2000), and MgO's barriers on GaN are 2.3 eV for holes and 0.1 for electrons, against a measured 1.2 and 2.8 (Supardan and colleagues, 2019)."], "quench_ps": 13.8, "partly_crystallised": false, "density_g_cm3": 7.972, "optical_permittivity_zz": 3.995, "gap_ev": {"r2scan": 2.813, "hse06": 3.819, "dielectric_dependent_pbe0": 4.562, "dielectric_dependent_pbe0_with_vibrations": 4.382}, "cations": {"Hf": {"anions_around": 6.167, "median_bond_angstrom": 2.096}, "In": {"anions_around": 5.438, "median_bond_angstrom": 2.139}}, "largest_force_left_ev_angstrom": 0.032, "structure_from_learned_potential": {"lattice_angstrom": [[11.528, 0.0, 0.0], [0.0, 11.528, 0.0], [0.0, 0.0, 11.528]], "sites_fractional": [["O", 0.7233, 0.2588, 0.4476], ["O", 0.5847, 0.3874, 0.3004], ["O", 0.7029, 0.8472, 0.4354], ["O", 0.671, 0.8063, 0.0096], ["Hf", 0.0611, 0.7727, 0.384], ["Hf", 0.2066, 0.8135, 0.1185], ["Hf", 0.7586, 0.7287, 0.5486], ["Hf", 0.898, 0.508, 0.3195], ["O", 0.249, 0.8573, 0.9505], ["O", 0.9954, 0.2477, 0.8286], ["O", 0.9414, 0.4806, 0.916], ["In", 0.4863, 0.6791, 0.6627], ["O", 0.8875, 0.7303, 0.6728], ["O", 0.1846, 0.0652, 0.8109], ["O", 0.271, 0.5221, 0.2501], ["In", 0.9609, 0.6218, 0.7982], ["Hf", 0.2251, 0.5846, 0.5924], ["O", 0.4477, 0.5321, 0.3788], ["O", 0.4553, 0.4054, 0.8477], ["Hf", 0.3956, 0.3927, 0.2802], ["O", 0.3333, 0.6997, 0.1321], ["Hf", 0.8076, 0.174, 0.0968], ["O", 0.3106, 0.7484, 0.7008], ["Hf", 0.647, 0.2075, 0.6101], ["O", 0.8358, 0.3489, 0.2417], ["O", 0.5845, 0.0583, 0.5233], ["Hf", 0.225, 0.5249, 0.0826], ["O", 0.6561, 0.2424, 0.1348], ["O", 0.3994, 0.1283, 0.9991], ["O", 0.1874, 0.3791, 0.9696], ["O", 0.6682, 0.0285, 0.3095], ["O", 0.3884, 0.5301, 0.6423], ["O", 0.0945, 0.7119, 0.5472], ["Hf", 0.1466, 0.3417, 0.4674], ["O", 0.8776, 0.1029, 0.2425], ["O", 0.7828, 0.5624, 0.7754], ["O", 0.0472, 0.4614, 0.1249], ["O", 0.4412, 0.2101, 0.2613], ["O", 0.9115, 0.8306, 0.478], ["Hf", 0.8291, 0.9486, 0.3505], ["In", 0.8509, 0.8887, 0.0354], ["In", 0.6627, 0.7181, 0.1775], ["O", 0.8366, 0.2991, 0.9811], ["In", 0.368, 0.0684, 0.8198], ["O", 0.1182, 0.6717, 0.0369], ["O", 0.5352, 0.6697, 0.8364], ["O", 0.1494, 0.9209, 0.5325], ["O", 0.5065, 0.1928, 0.7064], ["In", 0.4925, 0.5456, 0.9603], ["O", 0.7358, 0.0351, 0.033], ["In", 0.9482, 0.6093, 0.0734], ["Hf", 0.7827, 0.4059, 0.8503], ["In", 0.6125, 0.2015, 0.3094], ["O", 0.3117, 0.5877, 0.9359], ["O", 0.0761, 0.8068, 0.8004], ["O", 0.7846, 0.5755, 0.4275], ["O", 0.3133, 0.244, 0.7946], ["In", 0.6755, 0.4275, 0.14], ["Hf", 0.3234, 0.8764, 0.5428], ["O", 0.521, 0.9676, 0.8466], ["In", 0.6096, 0.4837, 0.4552], ["Hf", 0.2308, 0.7123, 0.8481], ["O", 0.5563, 0.3621, 0.578], ["Hf", 0.0803, 0.0837, 0.1993], ["O", 0.1331, 0.5902, 0.7516], ["O", 0.9723, 0.0122, 0.6639], ["O", 0.3764, 0.9539, 0.3996], ["In", 0.3537, 0.3013, 0.9628], ["O", 0.385, 0.4151, 0.0969], ["O", 0.87, 0.0821, 0.4645], ["O", 0.9078, 0.0042, 0.8898], ["In", 0.0875, 0.9598, 0.9074], ["Hf", 0.3657, 0.6707, 0.3089], ["O", 0.9662, 0.3823, 0.424], ["O", 0.7983, 0.5699, 0.1722], ["Hf", 0.8839, 0.2359, 0.3729], ["O", 0.772, 0.2785, 0.7269], ["O", 0.4853, 0.9673, 0.1712], ["O", 0.5618, 0.5776, 0.127], ["Hf", 0.4129, 0.3577, 0.6883], ["Hf", 0.8759, 0.1142, 0.7637], ["In", 0.0498, 0.0612, 0.4893], ["Hf", 0.0161, 0.8421, 0.6398], ["Hf", 0.022, 0.3338, 0.9944], ["Hf", 0.3581, 0.0929, 0.1668], ["O", 0.0345, 0.9224, 0.0786], ["O", 0.9975, 0.1793, 0.074], ["O", 0.9892, 0.6513, 0.2851], ["O", 0.2927, 0.3174, 0.3913], ["Hf", 0.5451, 0.9206, 0.3791], ["O", 0.6256, 0.6188, 0.5704], ["O", 0.7199, 0.0633, 0.7077], ["In", 0.1474, 0.2339, 0.7373], ["O", 0.2331, 0.3752, 0.6273], ["O", 0.0775, 0.2148, 0.5761], ["O", 0.0209, 0.9423, 0.3232], ["O", 0.6597, 0.4494, 0.9577], ["Hf", 0.5706, 0.9605, 0.6714], ["O", 0.5034, 0.8361, 0.5528], ["O", 0.6774, 0.8146, 0.6928], ["O", 0.1484, 0.512, 0.4624], ["O", 0.3196, 0.7046, 0.4807], ["In", 0.7072, 0.7173, 0.8485], ["O", 0.2061, 0.7692, 0.2944], ["O", 0.3862, 0.9837, 0.6629], ["In", 0.57, 0.9626, 0.0164], ["O", 0.2271, 0.9751, 0.1834], ["O", 0.879, 0.7226, 0.943], ["O", 0.2124, 0.19, 0.1591], ["O", 0.0662, 0.1855, 0.3504], ["O", 0.8053, 0.8358, 0.2082], ["O", 0.5248, 0.7615, 0.298]]}, "structure_after_r2scan": {"lattice_angstrom": [[11.763, 0.131, -0.136], [0.131, 11.36, -0.047], [-0.136, -0.047, 11.34]], "sites_fractional": [["O", 0.7268, 0.2666, 0.4337], ["O", 0.5865, 0.3931, 0.2914], ["O", 0.7062, 0.8581, 0.4428], ["O", 0.6612, 0.7998, 0.0165], ["Hf", 0.0641, 0.773, 0.3857], ["Hf", 0.2138, 0.8097, 0.1198], ["Hf", 0.7489, 0.7375, 0.561], ["Hf", 0.8926, 0.5158, 0.335], ["O", 0.2472, 0.8635, 0.9451], ["O", 0.0043, 0.2575, 0.7984], ["O", 0.9288, 0.4748, 0.9096], ["In", 0.4713, 0.6853, 0.6549], ["O", 0.8863, 0.7387, 0.6763], ["O", 0.1704, 0.0783, 0.8503], ["O", 0.2852, 0.5341, 0.228], ["In", 0.9546, 0.6271, 0.8041], ["Hf", 0.2248, 0.5769, 0.598], ["O", 0.4448, 0.5304, 0.3821], ["O", 0.4548, 0.3892, 0.8527], ["Hf", 0.4009, 0.3928, 0.2746], ["O", 0.3636, 0.7485, 0.1436], ["Hf", 0.8177, 0.1558, 0.0653], ["O", 0.2991, 0.7475, 0.7061], ["Hf", 0.6552, 0.2119, 0.5928], ["O", 0.8399, 0.3688, 0.2445], ["O", 0.5808, 0.0638, 0.5124], ["Hf", 0.2224, 0.4995, 0.0674], ["O", 0.6823, 0.2476, 0.1179], ["O", 0.3953, 0.0943, 0.0249], ["O", 0.1891, 0.3534, 0.9498], ["O", 0.6777, 0.0327, 0.3097], ["O", 0.3875, 0.5251, 0.6477], ["O", 0.0915, 0.7045, 0.5486], ["Hf", 0.1548, 0.3356, 0.461], ["O", 0.8784, 0.1082, 0.2322], ["O", 0.7758, 0.5754, 0.7669], ["O", 0.0549, 0.4541, 0.1034], ["O", 0.452, 0.2119, 0.2604], ["O", 0.9144, 0.8342, 0.4795], ["Hf", 0.8302, 0.9511, 0.3528], ["In", 0.8406, 0.8801, 0.0444], ["In", 0.657, 0.7156, 0.185], ["O", 0.836, 0.267, 0.9296], ["In", 0.3364, 0.0159, 0.8503], ["O", 0.127, 0.6665, 0.0368], ["O", 0.5266, 0.6658, 0.8314], ["O", 0.1468, 0.9116, 0.5292], ["O", 0.5216, 0.185, 0.694], ["In", 0.4906, 0.5391, 0.9549], ["O", 0.7203, 0.0213, 0.0429], ["In", 0.956, 0.612, 0.0885], ["Hf", 0.7771, 0.4134, 0.8343], ["In", 0.6247, 0.2054, 0.2866], ["O", 0.3118, 0.5859, 0.9435], ["O", 0.0665, 0.8058, 0.8088], ["O", 0.7793, 0.5815, 0.4399], ["O", 0.3328, 0.2125, 0.7901], ["In", 0.6843, 0.434, 0.1372], ["Hf", 0.3229, 0.893, 0.5333], ["O", 0.5103, 0.9608, 0.8526], ["In", 0.6081, 0.4893, 0.4549], ["Hf", 0.2224, 0.7089, 0.8513], ["O", 0.5578, 0.3657, 0.5775], ["Hf", 0.0783, 0.0843, 0.1984], ["O", 0.1267, 0.5858, 0.7575], ["O", 0.9754, 0.0162, 0.6779], ["O", 0.3726, 0.9765, 0.3876], ["In", 0.3607, 0.2682, 0.9629], ["O", 0.378, 0.3938, 0.0909], ["O", 0.874, 0.0931, 0.4677], ["O", 0.8905, 0.0316, 0.9091], ["In", 0.0623, 0.9633, 0.9114], ["Hf", 0.372, 0.6765, 0.3105], ["O", 0.97, 0.3847, 0.4339], ["O", 0.7976, 0.5792, 0.1762], ["Hf", 0.8867, 0.2424, 0.3648], ["O", 0.779, 0.2914, 0.7004], ["O", 0.4958, 0.9659, 0.1972], ["O", 0.5572, 0.5738, 0.1252], ["Hf", 0.4184, 0.3445, 0.689], ["Hf", 0.8698, 0.133, 0.7656], ["In", 0.0477, 0.0604, 0.4925], ["Hf", 0.0141, 0.8422, 0.6398], ["Hf", 0.0226, 0.3272, 0.9686], ["Hf", 0.3533, 0.078, 0.208], ["O", 0.0221, 0.9224, 0.0831], ["O", 0.0007, 0.185, 0.0675], ["O", 0.9905, 0.6475, 0.2837], ["O", 0.2954, 0.3178, 0.3808], ["Hf", 0.5508, 0.9319, 0.3791], ["O", 0.6147, 0.6321, 0.5686], ["O", 0.7206, 0.0725, 0.704], ["In", 0.1655, 0.231, 0.7399], ["O", 0.2356, 0.377, 0.631], ["O", 0.1376, 0.1902, 0.5672], ["O", 0.0205, 0.9457, 0.3261], ["O", 0.6642, 0.4509, 0.9506], ["Hf", 0.5576, 0.9862, 0.6781], ["O", 0.4973, 0.8562, 0.5561], ["O", 0.6717, 0.8297, 0.7002], ["O", 0.1632, 0.5098, 0.4544], ["O", 0.3278, 0.7147, 0.4853], ["In", 0.6909, 0.7208, 0.8504], ["O", 0.2027, 0.7572, 0.2934], ["O", 0.368, 0.9925, 0.6696], ["In", 0.5558, 0.9619, 0.0285], ["O", 0.2169, 0.9688, 0.1909], ["O", 0.8785, 0.7194, 0.9539], ["O", 0.2164, 0.1833, 0.1729], ["O", 0.0627, 0.191, 0.3488], ["O", 0.8043, 0.8318, 0.2175], ["O", 0.5346, 0.7568, 0.3165]]}, "run_times": ["r²SCAN and HSE06 on the channel's crystal in our DFT code (4 atoms): 11 s on 16 vCPUs (Intel Xeon).", "melt, quench and vibrations of the glass with PET-MAD, 6 runs (112 atoms): 2,584 to 2,791 s each on 4 vCPUs (AMD EPYC).", "r²SCAN relaxation of the glass in our DFT code, 6 runs (112 atoms): 167 to 700 s each on 16 vCPUs (AMD EPYC, Intel Xeon).", "levels of the glass in our DFT code, once with HSE06 and twice with dielectric-dependent PBE0, 6 runs (112 atoms): 450 to 1,529 s each on 16 vCPUs (AMD EPYC, Intel Xeon).", "melt and quench of the insulator on the channel with PET-MAD, 10 runs (289 atoms): 1,166 to 2,206 s each on 16 vCPUs (AMD EPYC).", "r²SCAN relaxation of the stack in our DFT code, 10 runs (379 atoms): 403 to 1,829 s each on 16 vCPUs (AMD EPYC, Intel Xeon)."]}